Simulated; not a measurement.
{"series": "The ions of Ni(CO)3L (L neutral), in the gas", "what_changes": "the ligand L", "about": "These values are gathered from the members' own records, and the series may have further members that aren't given here. A pair of members is compared in the methods that have both. The methods disagree on it if two put it in opposite orders, each by more than any stated margin, and it's otherwise too close to tell if one is within that margin. Signs are counted likewise. A percentage is null where the mean size is within the margin. Agreement between methods doesn't show that they're right.", "quantities": [{"quantity": "the vertical ionisation energy, in eV", "methods_and_checks": ["Single points in PySCF, in a triple-zeta basis with diffuse functions (quadruple zeta for CCSD(T)), on ωB97X-D3(BJ) structures, with a shared spin–orbit shift and, unless the value is vertical, zero-point energy. A member may never have been made. The check that follows covers only the members that are marked as within it. On 24 measured vertical ionisation energies of transition metals' compounds (d⁰ and d¹⁰ halides and oxides, metallocenes and two carbonyls), ωB97M-V is off by a mean of 0.22 eV (2.3%), which passes the limit of 5% that was set beforehand, as do its trends."], "members": [{"member": "Ni(C2H4)(CO)3 (L = C2H4, ethylene)", "note": "The double hybrid lies 1.46 eV outside the other functionals' range for this value. Either side may be wrong, as where one determinant describes a species badly.", "ωB97M-V": 7.7, "PBE0-D3(BJ)": 7.82, "r²SCAN-D4": 8.31, "B2GP-PLYP-D3(BJ)": 9.77}, {"member": "Ni(vtms)(CO)3 (L = vtms, vinyltrimethylsilane)", "note": "The double hybrid lies 1.54 eV outside the other functionals' range for this value. Either side may be wrong, as where one determinant describes a species badly.", "ωB97M-V": 7.52, "PBE0-D3(BJ)": 7.62, "r²SCAN-D4": 8.09, "B2GP-PLYP-D3(BJ)": 9.63}, {"member": "Ni(C2Me2)(CO)3 (L = C2Me2, 2-butyne)", "note": "The double hybrid lies 1.63 eV outside the other functionals' range for this value. Either side may be wrong, as where one determinant describes a species badly.", "ωB97M-V": 7.2, "PBE0-D3(BJ)": 7.3, "r²SCAN-D4": 7.67, "B2GP-PLYP-D3(BJ)": 9.3}, {"member": "Ni(CO)4 (L = CO, carbonyl)", "note": "ωB97M-V is 0.55 eV from CCSD(T) for this value, so the main value is unsure. CCSD(T) is unsure, since its triples move it by 1.01 eV for this value. Its own record has more doubts.", "ωB97M-V": 8.4, "PBE0-D3(BJ)": 8.58, "r²SCAN-D4": 9.11, "B2GP-PLYP-D3(BJ)": 10.58, "CCSD(T)": 8.95}, {"member": "Ni(CO)3(N2) (L = N2, dinitrogen)", "note": "The double hybrid lies 1.46 eV outside the other functionals' range for this value. Either side may be wrong, as where one determinant describes a species badly. In B2GP-PLYP-D3(BJ), Ni(CO)3(N2)⁺ at the neutral's structure slid away from the electronic state that it started in.", "ωB97M-V": 8.02, "PBE0-D3(BJ)": 8.2, "r²SCAN-D4": 8.78, "B2GP-PLYP-D3(BJ)": 10.24}, {"member": "Ni(CO)3(CNMe) (L = CNMe, methyl isocyanide)", "note": "Either side may be wrong, as where one determinant describes a species badly.", "ωB97M-V": 7.43, "PBE0-D3(BJ)": 7.59, "r²SCAN-D4": 8.09, "B2GP-PLYP-D3(BJ)": 9.64}, {"member": "Ni(CO)3(PF3) (L = PF3, trifluorophosphine)", "note": "The double hybrid lies 1.59 eV outside the other functionals' range for this value. Either side may be wrong, as where one determinant describes a species badly.", "ωB97M-V": 8.64, "PBE0-D3(BJ)": 8.74, "r²SCAN-D4": 9.11, "B2GP-PLYP-D3(BJ)": 10.7}, {"member": "Ni(CO)3(PH3) (L = PH3, phosphine)", "note": "ωB97M-V is 0.51 eV from CCSD(T) for this value, so the main value is unsure. CCSD(T) is unsure, since its triples move it by 0.96 eV for this value. Its own record has more doubts.", "ωB97M-V": 7.84, "PBE0-D3(BJ)": 7.96, "r²SCAN-D4": 8.36, "B2GP-PLYP-D3(BJ)": 9.96, "CCSD(T)": 8.35}, {"member": "Ni(CO)3(PMe3) (L = PMe3, trimethylphosphine)", "note": "The double hybrid lies 1.85 eV outside the other functionals' range for this value. Either side may be wrong, as where one determinant describes a species badly.", "ωB97M-V": 7.35, "PBE0-D3(BJ)": 7.43, "r²SCAN-D4": 7.7, "B2GP-PLYP-D3(BJ)": 9.55}, {"member": "Ni(CO)3(NH3) (L = NH3, ammine)", "note": "ωB97M-V is 0.57 eV from CCSD(T) for this value, so the main value is unsure. CCSD(T) is unsure, since its triples move it by 1.01 eV for this value. Its own record has more doubts.", "ωB97M-V": 7.33, "PBE0-D3(BJ)": 7.47, "r²SCAN-D4": 8.0, "CCSD(T)": 7.9}, {"member": "Ni(CO)3(NMe3) (L = NMe3, trimethylamine)", "note": "The double hybrid lies 1.69 eV outside the other functionals' range for this value. Either side may be wrong, as where one determinant describes a species badly.", "ωB97M-V": 7.19, "PBE0-D3(BJ)": 7.29, "r²SCAN-D4": 7.67, "B2GP-PLYP-D3(BJ)": 9.36}, {"member": "Ni(CO)3(py) (L = py, pyridine)", "note": "The double hybrid lies 1.49 eV outside the other functionals' range for this value. Either side may be wrong, as where one determinant describes a species badly.", "ωB97M-V": 7.05, "PBE0-D3(BJ)": 7.19, "r²SCAN-D4": 7.7, "B2GP-PLYP-D3(BJ)": 9.19}, {"member": "Ni(CO)3(NCMe) (L = NCMe, acetonitrile)", "note": "The double hybrid lies 1.50 eV outside the other functionals' range for this value. Either side may be wrong, as where one determinant describes a species badly.", "ωB97M-V": 7.09, "PBE0-D3(BJ)": 7.25, "r²SCAN-D4": 7.79, "B2GP-PLYP-D3(BJ)": 9.29}, {"member": "Ni(CO)3(OH2) (L = OH2, aqua)", "note": "ωB97M-V is 0.61 eV from CCSD(T) for this value, so the main value is unsure. CCSD(T) is unsure, since its triples move it by 1.04 eV for this value. Its own record has more doubts.", "ωB97M-V": 7.55, "PBE0-D3(BJ)": 7.72, "r²SCAN-D4": 8.25, "CCSD(T)": 8.16}, {"member": "Ni(CO)3(thf) (L = thf, tetrahydrofuran)", "note": "The double hybrid lies 1.46 eV outside the other functionals' range for this value. Either side may be wrong, as where one determinant describes a species badly.", "ωB97M-V": 7.26, "PBE0-D3(BJ)": 7.41, "r²SCAN-D4": 7.9, "B2GP-PLYP-D3(BJ)": 9.35}, {"member": "Ni(CO)3(SMe2) (L = SMe2, dimethyl sulfide)", "note": "The double hybrid lies 1.72 eV outside the other functionals' range for this value. Either side may be wrong, as where one determinant describes a species badly.", "ωB97M-V": 7.39, "PBE0-D3(BJ)": 7.48, "r²SCAN-D4": 7.8}]}, {"quantity": "the adiabatic ionisation energy, in eV", "methods_and_checks": ["Single points in PySCF, in a triple-zeta basis with diffuse functions (quadruple zeta for CCSD(T)), on ωB97X-D3(BJ) structures, with a shared spin–orbit shift and, unless the value is vertical, zero-point energy. A member may never have been made. Each ion has the lowest form that any start reached. Other isomers weren't searched for, and may lie lower. The check that follows covers only the members that are marked as within it. On 23 measured adiabatic ionisation energies of transition metals' compounds (small oxides, carbonyls, Cp compounds and three monofluorides), ωB97M-V is off by a mean of 0.22 eV (2.9%), which passes the limit of 5% that was set beforehand, as do its trends."], "members": [{"member": "Ni(C2H4)(CO)3 (L = C2H4, ethylene)", "note": "The double hybrid lies 1.31 eV outside the other functionals' range for this value. Either side may be wrong, as where one determinant describes a species badly. ", "ωB97M-V": 7.17, "PBE0-D3(BJ)": 7.44, "r²SCAN-D4": 8.2, "B2GP-PLYP-D3(BJ)": 9.51}, {"member": "Ni(vtms)(CO)3 (L = vtms, vinyltrimethylsilane)", "note": "The double hybrid lies 1.37 eV outside the other functionals' range for this value. Either side may be wrong, as where one determinant describes a species badly. ", "ωB97M-V": 6.99, "PBE0-D3(BJ)": 7.24, "r²SCAN-D4": 8.01, "B2GP-PLYP-D3(BJ)": 9.38}, {"member": "Ni(C2Me2)(CO)3 (L = C2Me2, 2-butyne)", "note": "The double hybrid lies 1.49 eV outside the other functionals' range for this value. Either side may be wrong, as where one determinant describes a species badly.", "ωB97M-V": 6.66, "PBE0-D3(BJ)": 6.89, "r²SCAN-D4": 7.5, "B2GP-PLYP-D3(BJ)": 8.99}, {"member": "Ni(CO)4 (L = CO, carbonyl)", "note": "It's within the check. ωB97M-V's adiabatic ionisation energy is 0.58 eV (7%) below the measured value that our check had for this molecule. CCSD(T) is within 0.27 eV of it. ωB97M-V is 0.85 eV from CCSD(T) for this value, so the main value is unsure. Its own record has more doubts.", "ωB97M-V": 7.74, "PBE0-D3(BJ)": 8.07, "r²SCAN-D4": 8.9, "B2GP-PLYP-D3(BJ)": 10.26, "CCSD(T)": 8.59}, {"member": "Ni(CO)3(N2) (L = N2, dinitrogen)", "note": "ωB97M-V lies 0.34 eV outside the other functionals' range for this value, so the main value is unsure. In smaller compounds of transition metals where it did so, CCSD(T) usually lay towards the others. The double hybrid lies 1.23 eV outside the other functionals' range for this value. Either side may be wrong, as where one determinant describes a species badly.", "ωB97M-V": 7.39, "PBE0-D3(BJ)": 7.73, "r²SCAN-D4": 8.6, "B2GP-PLYP-D3(BJ)": 9.84}, {"member": "Ni(CO)3(CNMe) (L = CNMe, methyl isocyanide)", "note": "ωB97M-V lies 0.31 eV outside the other functionals' range for this value, so the main value is unsure. In smaller compounds of transition metals where it did so, CCSD(T) usually lay towards the others. The double hybrid lies 1.44 eV outside the other functionals' range for this value. Either side may be wrong, as where one determinant describes a species badly.", "ωB97M-V": 6.82, "PBE0-D3(BJ)": 7.13, "r²SCAN-D4": 7.91, "B2GP-PLYP-D3(BJ)": 9.35}, {"member": "Ni(CO)3(PF3) (L = PF3, trifluorophosphine)", "note": "The double hybrid lies 1.45 eV outside the other functionals' range for this value. Either side may be wrong, as where one determinant describes a species badly.", "ωB97M-V": 7.92, "PBE0-D3(BJ)": 8.13, "r²SCAN-D4": 8.77, "B2GP-PLYP-D3(BJ)": 10.22}, {"member": "Ni(CO)3(PH3) (L = PH3, phosphine)", "note": "ωB97M-V is 0.79 eV from CCSD(T) for this value, so the main value is unsure. CCSD(T) is unsure, since its triples move it by 1.20 eV for this value. Its own record has more doubts.", "ωB97M-V": 7.22, "PBE0-D3(BJ)": 7.48, "r²SCAN-D4": 8.2, "B2GP-PLYP-D3(BJ)": 9.61, "CCSD(T)": 8.01}, {"member": "Ni(CO)3(PMe3) (L = PMe3, trimethylphosphine)", "note": "The double hybrid lies 1.75 eV outside the other functionals' range for this value. Either side may be wrong, as where one determinant describes a species badly.", "ωB97M-V": 6.81, "PBE0-D3(BJ)": 6.98, "r²SCAN-D4": 7.46, "B2GP-PLYP-D3(BJ)": 9.21}, {"member": "Ni(CO)3(NH3) (L = NH3, ammine)", "note": "ωB97M-V is 0.82 eV from CCSD(T) for this value, so the main value is unsure. CCSD(T) is unsure, since its triples move it by 1.24 eV for this value. Its own record has more doubts.", "ωB97M-V": 6.67, "PBE0-D3(BJ)": 6.95, "r²SCAN-D4": 7.72, "B2GP-PLYP-D3(BJ)": 9.06, "CCSD(T)": 7.49}, {"member": "Ni(CO)3(NMe3) (L = NMe3, trimethylamine)", "note": "The double hybrid lies 1.41 eV outside the other functionals' range for this value. Either side may be wrong, as where one determinant describes a species badly.", "ωB97M-V": 6.55, "PBE0-D3(BJ)": 6.82, "r²SCAN-D4": 7.53, "B2GP-PLYP-D3(BJ)": 8.94}, {"member": "Ni(CO)3(py) (L = py, pyridine)", "note": "The double hybrid lies 1.39 eV outside the other functionals' range for this value. Either side may be wrong, as where one determinant describes a species badly.", "ωB97M-V": 6.41, "PBE0-D3(BJ)": 6.69, "r²SCAN-D4": 7.43, "B2GP-PLYP-D3(BJ)": 8.82}, {"member": "Ni(CO)3(NCMe) (L = NCMe, acetonitrile)", "note": "ωB97M-V lies 0.30 eV outside the other functionals' range for this value, so the main value is unsure. In smaller compounds of transition metals where it did so, CCSD(T) usually lay towards the others. The double hybrid lies 1.39 eV outside the other functionals' range for this value. Either side may be wrong, as where one determinant describes a species badly.", "ωB97M-V": 6.47, "PBE0-D3(BJ)": 6.78, "r²SCAN-D4": 7.57, "B2GP-PLYP-D3(BJ)": 8.96}, {"member": "Ni(CO)3(OH2) (L = OH2, aqua)", "note": "ωB97M-V is 0.77 eV from CCSD(T) for this value, so the main value is unsure. CCSD(T) is unsure, since its triples move it by 1.21 eV for this value. Its own record has more doubts.", "ωB97M-V": 6.77, "PBE0-D3(BJ)": 7.06, "r²SCAN-D4": 7.83, "B2GP-PLYP-D3(BJ)": 8.97, "CCSD(T)": 7.53}, {"member": "Ni(CO)3(thf) (L = thf, tetrahydrofuran)", "note": "The double hybrid lies 1.27 eV outside the other functionals' range for this value. Either side may be wrong, as where one determinant describes a species badly.", "ωB97M-V": 6.47, "PBE0-D3(BJ)": 6.74, "r²SCAN-D4": 7.46, "B2GP-PLYP-D3(BJ)": 8.72}, {"member": "Ni(CO)3(SMe2) (L = SMe2, dimethyl sulfide)", "note": "The double hybrid lies 1.50 eV outside the other functionals' range for this value. Either side may be wrong, as where one determinant describes a species badly.", "ωB97M-V": 6.8, "PBE0-D3(BJ)": 7.04, "r²SCAN-D4": 7.68, "B2GP-PLYP-D3(BJ)": 9.19}], "agreement": {"margin": 0.05, "all methods": {"on_each_member's_sign": {"agree": 16, "disagree": 0}, "on_each_pair's_order": {"agree": 93, "disagree": 9, "too_close_to_tell": 18}}, "PBE0-D3(BJ) against ωB97M-V": {"on_each_member's_sign": {"agree": 16, "disagree": 0}, "on_each_pair's_order": {"agree": 108, "disagree": 0, "too_close_to_tell": 12}, "mean_difference": 0.269, "mean_absolute_difference_as_percent_of_the_mean_size": 3.9, "mean_absolute_difference_in_changes_between_members_as_percent_of_their_mean_size": 9.9}, "r²SCAN-D4 against ωB97M-V": {"on_each_member's_sign": {"agree": 16, "disagree": 0}, "on_each_pair's_order": {"agree": 98, "disagree": 5, "too_close_to_tell": 17}, "mean_difference": 0.994, "mean_absolute_difference_as_percent_of_the_mean_size": 14.4, "mean_absolute_difference_in_changes_between_members_as_percent_of_their_mean_size": 30.1}, "B2GP-PLYP-D3(BJ) against ωB97M-V": {"on_each_member's_sign": {"agree": 16, "disagree": 0}, "on_each_pair's_order": {"agree": 101, "disagree": 2, "too_close_to_tell": 17}, "mean_difference": 2.39, "mean_absolute_difference_as_percent_of_the_mean_size": 34.4, "mean_absolute_difference_in_changes_between_members_as_percent_of_their_mean_size": 20.1}, "CCSD(T) against ωB97M-V": {"on_each_member's_sign": {"agree": 4, "disagree": 0}, "on_each_pair's_order": {"agree": 5, "disagree": 0, "too_close_to_tell": 1}, "mean_difference": 0.805, "mean_absolute_difference_as_percent_of_the_mean_size": 11.3, "mean_absolute_difference_in_changes_between_members_as_percent_of_their_mean_size": 8.2}}}, {"quantity": "the adiabatic electron affinity, in eV", "methods_and_checks": ["Single points in PySCF, in a triple-zeta basis with diffuse functions (quadruple zeta for CCSD(T)), on ωB97X-D3(BJ) structures, with a shared spin–orbit shift and, unless the value is vertical, zero-point energy. A member may never have been made. Each ion has the lowest form that any start reached. Other isomers weren't searched for, and may lie lower. The check that follows covers only the members that are marked as within it. On 36 measured adiabatic electron affinities of transition metals' compounds (mostly oxides and carbonyls, with only two halides), ωB97M-V is off by a mean of 0.20 eV (9.8%), which passes the limit of 12% that was set beforehand, as do its trends."], "members": [{"member": "Ni(C2H4)(CO)3 (L = C2H4, ethylene)", "note": "Ni(C2H4)(CO)3⁻ has 2 stretched or broken Ni–C bonds (3.79, 4.04 Å). Without the long bonds, its pieces are C3NiO3 (Hirshfeld charge -0.94) and C2H4 (Hirshfeld charge -0.06). So this value isn't comparable with an intact ion's. In the reference determinant of B2GP-PLYP-D3(BJ), Ni(C2H4)(CO)3⁻ is a mixture of spins (⟨S²⟩ is 1.00, against 0.75 for a pure doublet), which makes B2GP-PLYP-D3(BJ) less sure.", "ωB97M-V": 0.36, "PBE0-D3(BJ)": 0.63, "r²SCAN-D4": 0.71, "B2GP-PLYP-D3(BJ)": -0.12}, {"member": "Ni(vtms)(CO)3 (L = vtms, vinyltrimethylsilane)", "note": "Ni(vtms)(CO)3⁻ has 1 stretched or broken Ni–C bond (2.90 Å). So this value isn't comparable with an intact ion's. The double hybrid lies 0.69 eV outside the other functionals' range for this value. Either side may be wrong, as where one determinant describes a species badly. In the reference determinant of B2GP-PLYP-D3(BJ), Ni(vtms)(CO)3⁻ is a mixture of spins (⟨S²⟩ is 1.09, against 0.75 for a pure doublet), which makes B2GP-PLYP-D3(BJ) less sure.", "ωB97M-V": 0.1, "PBE0-D3(BJ)": 0.42, "r²SCAN-D4": 0.63, "B2GP-PLYP-D3(BJ)": -0.6}, {"member": "Ni(C2Me2)(CO)3 (L = C2Me2, 2-butyne)", "note": "Ni(C2Me2)(CO)3⁻ has 2 stretched or broken Ni–C bonds (4.08, 4.64 Å). Without the long bonds, its pieces are C3NiO3 (Hirshfeld charge -0.91) and C4H6 (Hirshfeld charge -0.09). So this value isn't comparable with an intact ion's. In the reference determinant of B2GP-PLYP-D3(BJ), Ni(C2Me2)(CO)3⁻ is a mixture of spins (⟨S²⟩ is 1.00, against 0.75 for a pure doublet), which makes B2GP-PLYP-D3(BJ) less sure.", "ωB97M-V": 0.47, "PBE0-D3(BJ)": 0.75, "r²SCAN-D4": 0.83, "B2GP-PLYP-D3(BJ)": -0.02}, {"member": "Ni(CO)4 (L = CO, carbonyl)", "note": "It's within the check. In ωB97M-V the anion lies above the neutral and a free electron, so it's at best metastable. In the reference determinant of B2GP-PLYP-D3(BJ), Ni(CO)4⁻ is a mixture of spins (⟨S²⟩ is 0.96, against 0.75 for a pure doublet), which makes B2GP-PLYP-D3(BJ) less sure.", "ωB97M-V": -0.07, "PBE0-D3(BJ)": 0.28, "r²SCAN-D4": 0.49, "B2GP-PLYP-D3(BJ)": -0.46, "CCSD(T)": -0.13}, {"member": "Ni(CO)3(N2) (L = N2, dinitrogen)", "note": "Ni(CO)3(N2)⁻ has 1 stretched or broken Ni–N bond (4.11 Å). Without the long bond, its pieces are C3NiO3 (Hirshfeld charge -0.99) and N2 (Hirshfeld charge -0.01). So this value isn't comparable with an intact ion's. In the reference determinant of B2GP-PLYP-D3(BJ), Ni(CO)3(N2)⁻ is a mixture of spins (⟨S²⟩ is 0.99, against 0.75 for a pure doublet), which makes B2GP-PLYP-D3(BJ) less sure.", "ωB97M-V": 0.77, "PBE0-D3(BJ)": 1.0, "r²SCAN-D4": 1.07, "B2GP-PLYP-D3(BJ)": 0.25}, {"member": "Ni(CO)3(CNMe) (L = CNMe, methyl isocyanide)", "note": "Ni(CO)3(CNMe)⁻ has 1 stretched or broken Ni–C bond (6.05 Å). Without the long bond, its pieces are C3NiO3 (Hirshfeld charge -0.93) and C2H3N (Hirshfeld charge -0.07). So this value isn't comparable with an intact ion's. The double hybrid lies 0.75 eV outside the other functionals' range for this value. Either side may be wrong, as where one determinant describes a species badly. In the reference determinant of B2GP-PLYP-D3(BJ), Ni(CO)3(CNMe)⁻ is a mixture of spins (⟨S²⟩ is 1.00, against 0.75 for a pure doublet), which makes B2GP-PLYP-D3(BJ) less sure.", "ωB97M-V": 0.2, "PBE0-D3(BJ)": 0.37, "r²SCAN-D4": 0.4, "B2GP-PLYP-D3(BJ)": -0.55}, {"member": "Ni(CO)3(PF3) (L = PF3, trifluorophosphine)", "ωB97M-V": 0.13, "PBE0-D3(BJ)": 0.41, "r²SCAN-D4": 0.6, "B2GP-PLYP-D3(BJ)": 0.03}, {"member": "Ni(CO)3(PH3) (L = PH3, phosphine)", "note": "Ni(CO)3(PH3)⁻ has 1 stretched or broken Ni–P bond (3.44 Å). Without the long bond, its pieces are C3NiO3 (Hirshfeld charge -0.94) and PH3 (Hirshfeld charge -0.06). So this value isn't comparable with an intact ion's. In the reference determinant of B2GP-PLYP-D3(BJ), Ni(CO)3(PH3)⁻ is a mixture of spins (⟨S²⟩ is 0.98, against 0.75 for a pure doublet), which makes B2GP-PLYP-D3(BJ) less sure.", "ωB97M-V": 0.17, "PBE0-D3(BJ)": 0.38, "r²SCAN-D4": 0.5, "B2GP-PLYP-D3(BJ)": -0.42, "CCSD(T)": 0.08}, {"member": "Ni(CO)3(PMe3) (L = PMe3, trimethylphosphine)", "note": "Ni(CO)3(PMe3)⁻ has 1 stretched or broken Ni–P bond (4.56 Å). Without the long bond, its pieces are C3NiO3 (Hirshfeld charge -0.91) and C3H9P (Hirshfeld charge -0.09). So this value isn't comparable with an intact ion's. In ωB97M-V the anion lies above the neutral and a free electron, so it's at best metastable. The double hybrid lies 0.71 eV outside the other functionals' range for this value. Either side may be wrong, as where one determinant describes a species badly. In the reference determinant of B2GP-PLYP-D3(BJ), Ni(CO)3(PMe3)⁻ is a mixture of spins (⟨S²⟩ is 1.00, against 0.75 for a pure doublet), which makes B2GP-PLYP-D3(BJ) less sure.", "ωB97M-V": -0.12, "PBE0-D3(BJ)": 0.07, "r²SCAN-D4": 0.15, "B2GP-PLYP-D3(BJ)": -0.83}, {"member": "Ni(CO)3(NH3) (L = NH3, ammine)", "note": "Ni(CO)3(NH3)⁻ has 1 stretched or broken Ni–N bond (3.63 Å). Without the long bond, its pieces are C3NiO3 (Hirshfeld charge -0.94) and NH3 (Hirshfeld charge -0.06). So this value isn't comparable with an intact ion's. In the reference determinant of B2GP-PLYP-D3(BJ), Ni(CO)3(NH3)⁻ is a mixture of spins (⟨S²⟩ is 0.98, against 0.75 for a pure doublet), which makes B2GP-PLYP-D3(BJ) less sure.", "ωB97M-V": 0.56, "PBE0-D3(BJ)": 0.82, "r²SCAN-D4": 0.91, "B2GP-PLYP-D3(BJ)": 0.08, "CCSD(T)": 0.48}, {"member": "Ni(CO)3(NMe3) (L = NMe3, trimethylamine)", "note": "Ni(CO)3(NMe3)⁻ has 1 stretched or broken Ni–N bond (4.61 Å). Without the long bond, its pieces are C3NiO3 (Hirshfeld charge -0.94) and C3H9N (Hirshfeld charge -0.06). So this value isn't comparable with an intact ion's. In the reference determinant of B2GP-PLYP-D3(BJ), Ni(CO)3(NMe3)⁻ is a mixture of spins (⟨S²⟩ is 1.00, against 0.75 for a pure doublet), which makes B2GP-PLYP-D3(BJ) less sure.", "ωB97M-V": 0.38, "PBE0-D3(BJ)": 0.68, "r²SCAN-D4": 0.72, "B2GP-PLYP-D3(BJ)": -0.2}, {"member": "Ni(CO)3(py) (L = py, pyridine)", "note": "Ni(CO)3(py)⁻ has 1 stretched or broken Ni–N bond (6.43 Å). Without the long bond, its pieces are C3NiO3 (Hirshfeld charge -0.91) and C5H5N (Hirshfeld charge -0.09). So this value isn't comparable with an intact ion's. In B2GP-PLYP-D3(BJ) the first search's form of Ni(CO)3(py)⁻ is lower than the one given, by up to 0.40 eV. In the reference determinant of B2GP-PLYP-D3(BJ), Ni(CO)3(py)⁻ is a mixture of spins (⟨S²⟩ is 0.99, against 0.75 for a pure doublet), which makes B2GP-PLYP-D3(BJ) less sure.", "ωB97M-V": 0.56, "PBE0-D3(BJ)": 0.82, "r²SCAN-D4": 0.86, "B2GP-PLYP-D3(BJ)": -0.02}, {"member": "Ni(CO)3(NCMe) (L = NCMe, acetonitrile)", "note": "Ni(CO)3(NCMe)⁻ has 1 stretched or broken Ni–N bond (6.30 Å). Without the long bond, its pieces are C3NiO3 (Hirshfeld charge -0.94) and C2H3N (Hirshfeld charge -0.06). So this value isn't comparable with an intact ion's. The double hybrid lies 0.68 eV outside the other functionals' range for this value. Either side may be wrong, as where one determinant describes a species badly. In the reference determinant of B2GP-PLYP-D3(BJ), Ni(CO)3(NCMe)⁻ is a mixture of spins (⟨S²⟩ is 1.01, against 0.75 for a pure doublet), which makes B2GP-PLYP-D3(BJ) less sure.", "ωB97M-V": 0.8, "PBE0-D3(BJ)": 1.05, "r²SCAN-D4": 1.1, "B2GP-PLYP-D3(BJ)": 0.12}, {"member": "Ni(CO)3(OH2) (L = OH2, aqua)", "note": "Ni(CO)3(OH2)⁻ has 1 stretched or broken Ni–O bond (3.36 Å). Without the long bond, its pieces are C3NiO3 (Hirshfeld charge -0.91) and OH2 (Hirshfeld charge -0.08). So this value isn't comparable with an intact ion's. In the reference determinant of B2GP-PLYP-D3(BJ), Ni(CO)3(OH2)⁻ is a mixture of spins (⟨S²⟩ is 0.97, against 0.75 for a pure doublet), which makes B2GP-PLYP-D3(BJ) less sure.", "ωB97M-V": 1.08, "PBE0-D3(BJ)": 1.39, "r²SCAN-D4": 1.49, "B2GP-PLYP-D3(BJ)": 0.87, "CCSD(T)": 1.09}, {"member": "Ni(CO)3(thf) (L = thf, tetrahydrofuran)", "note": "Ni(CO)3(thf)⁻ has 1 stretched or broken Ni–O bond (4.88 Å). Without the long bond, its pieces are C3NiO3 (Hirshfeld charge -0.91) and C4H8O (Hirshfeld charge -0.09). So this value isn't comparable with an intact ion's. In the reference determinant of B2GP-PLYP-D3(BJ), Ni(CO)3(thf)⁻ is a mixture of spins (⟨S²⟩ is 1.00, against 0.75 for a pure doublet), which makes B2GP-PLYP-D3(BJ) less sure.", "ωB97M-V": 0.82, "PBE0-D3(BJ)": 1.14, "r²SCAN-D4": 1.21, "B2GP-PLYP-D3(BJ)": 0.41}, {"member": "Ni(CO)3(SMe2) (L = SMe2, dimethyl sulfide)", "note": "Ni(CO)3(SMe2)⁻ has 1 stretched or broken C–S bond (3.72 Å) and 1 new C–C contact at a bonding distance (1.53 Å). So this value isn't comparable with an intact ion's. That form came from a start with a ligand already split, which anions with most other ligands didn't have. The methods disagree on the form of Ni(CO)3(SMe2)⁻: another is lower in B2GP-PLYP-D3(BJ), by up to 1.36 eV. The double hybrid lies 2.21 eV outside the other functionals' range for this value. Either side may be wrong, as where one determinant describes a species badly.", "ωB97M-V": 0.65, "PBE0-D3(BJ)": 0.82, "r²SCAN-D4": 0.85}]}, {"quantity": "the peak of the total cross section for ionisation by electrons, in Å²", "methods_and_checks": ["The binary-encounter-Bethe (BEB) model, on PySCF's Hartree–Fock orbitals with its threshold moved to DFT's ionisation energy, or on G₀W₀'s levels from ωB97X-D3(BJ). Both have core potentials beyond Ne. On 1 measured peak cross section of a transition metal's compound, BEB on Hartree–Fock's levels is off by 0.30 Å² (2.0%), but that is too few to judge."], "members": [{"member": "Ni(C2H4)(CO)3 (L = C2H4, ethylene)", "BEB on Hartree–Fock's levels": 15.3, "BEB on G₀W₀'s levels": 18.5}, {"member": "Ni(vtms)(CO)3 (L = vtms, vinyltrimethylsilane)", "BEB on Hartree–Fock's levels": 25.6, "BEB on G₀W₀'s levels": 30.8}, {"member": "Ni(C2Me2)(CO)3 (L = C2Me2, 2-butyne)", "BEB on Hartree–Fock's levels": 19.3, "BEB on G₀W₀'s levels": 23.0}, {"member": "Ni(CO)4 (L = CO, carbonyl)", "BEB on Hartree–Fock's levels": 13.4, "BEB on G₀W₀'s levels": 15.5}, {"member": "Ni(CO)3(N2) (L = N2, dinitrogen)", "BEB on Hartree–Fock's levels": 13.4, "BEB on G₀W₀'s levels": 15.9}, {"member": "Ni(CO)3(CNMe) (L = CNMe, methyl isocyanide)", "BEB on Hartree–Fock's levels": 16.8, "BEB on G₀W₀'s levels": 19.9}, {"member": "Ni(CO)3(PF3) (L = PF3, trifluorophosphine)", "BEB on Hartree–Fock's levels": 15.0, "BEB on G₀W₀'s levels": 18.4}, {"member": "Ni(CO)3(PH3) (L = PH3, phosphine)", "BEB on Hartree–Fock's levels": 14.5, "BEB on G₀W₀'s levels": 17.6}, {"member": "Ni(CO)3(PMe3) (L = PMe3, trimethylphosphine)", "BEB on Hartree–Fock's levels": 21.6, "BEB on G₀W₀'s levels": 26.0}, {"member": "Ni(CO)3(NH3) (L = NH3, ammine)", "BEB on Hartree–Fock's levels": 14.3, "BEB on G₀W₀'s levels": 17.0}, {"member": "Ni(CO)3(NMe3) (L = NMe3, trimethylamine)", "BEB on Hartree–Fock's levels": 20.6, "BEB on G₀W₀'s levels": 24.7}, {"member": "Ni(CO)3(py) (L = py, pyridine)", "BEB on Hartree–Fock's levels": 22.8, "BEB on G₀W₀'s levels": 26.5}, {"member": "Ni(CO)3(NCMe) (L = NCMe, acetonitrile)", "BEB on Hartree–Fock's levels": 17.2, "BEB on G₀W₀'s levels": 20.3}, {"member": "Ni(CO)3(OH2) (L = OH2, aqua)", "BEB on Hartree–Fock's levels": 13.2, "BEB on G₀W₀'s levels": 16.2}, {"member": "Ni(CO)3(thf) (L = thf, tetrahydrofuran)", "BEB on Hartree–Fock's levels": 21.5, "BEB on G₀W₀'s levels": 25.9}, {"member": "Ni(CO)3(SMe2) (L = SMe2, dimethyl sulfide)", "BEB on Hartree–Fock's levels": 19.0, "BEB on G₀W₀'s levels": 22.9}], "agreement": {"BEB on G₀W₀'s levels against BEB on Hartree–Fock's levels": {"on_each_member's_sign": {"agree": 16, "disagree": 0}, "on_each_pair's_order": {"agree": 117, "disagree": 2, "too_close_to_tell": 1}, "mean_difference": 3.47, "mean_absolute_difference_as_percent_of_the_mean_size": 19.6, "mean_absolute_difference_in_changes_between_members_as_percent_of_their_mean_size": 20.5}}}, {"quantity": "the mean static electronic polarisability, in Å³", "methods_and_checks": ["ωB97M-V without its VV10 term, in PySCF, with all electrons in x2c-TZVPPall and diffuse functions. The polarisability is the electronic part alone, from the dipole in small static fields. The check that follows covers only the members that are marked as within it. On 16 measured polarisabilities (of hydrides, halides, three metallocenes and OsO4), ωB97M-V is off by a mean of 0.31 Å³ (3.6%), which passes the limit of 6% that was set beforehand, as do its trends."], "members": [{"member": "Ni(C2H4)(CO)3 (L = C2H4, ethylene)", "ωB97M-V": 14.5}, {"member": "Ni(vtms)(CO)3 (L = vtms, vinyltrimethylsilane)", "ωB97M-V": 23.4}, {"member": "Ni(C2Me2)(CO)3 (L = C2Me2, 2-butyne)", "ωB97M-V": 17.9}, {"member": "Ni(CO)4 (L = CO, carbonyl)", "ωB97M-V": 12.9}, {"member": "Ni(CO)3(N2) (L = N2, dinitrogen)", "ωB97M-V": 13.0}, {"member": "Ni(CO)3(CNMe) (L = CNMe, methyl isocyanide)", "ωB97M-V": 16.3}, {"member": "Ni(CO)3(PF3) (L = PF3, trifluorophosphine)", "ωB97M-V": 14.2}, {"member": "Ni(CO)3(PH3) (L = PH3, phosphine)", "ωB97M-V": 15.1}, {"member": "Ni(CO)3(PMe3) (L = PMe3, trimethylphosphine)", "ωB97M-V": 20.5}, {"member": "Ni(CO)3(NH3) (L = NH3, ammine)", "ωB97M-V": 12.8}, {"member": "Ni(CO)3(NMe3) (L = NMe3, trimethylamine)", "ωB97M-V": 17.9}, {"member": "Ni(CO)3(py) (L = py, pyridine)", "ωB97M-V": 20.6}, {"member": "Ni(CO)3(NCMe) (L = NCMe, acetonitrile)", "ωB97M-V": 16.0}, {"member": "Ni(CO)3(OH2) (L = OH2, aqua)", "ωB97M-V": 12.2}, {"member": "Ni(CO)3(thf) (L = thf, tetrahydrofuran)", "ωB97M-V": 18.4}, {"member": "Ni(CO)3(SMe2) (L = SMe2, dimethyl sulfide)", "ωB97M-V": 18.0}]}]}